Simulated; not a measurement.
{"step": "RuH2(PF3)4* → RuH2(PF3)3* + PF3*", "face": "CsCl-type RuSi(110)", "about": "Part of a network of reactions for the thermal atomic layer deposition of RuSi on itself. The slab was cut from the crystal at rev-vdW-DF2's lattice (a = 2.931 Å), and is 6.3 Å thick, with its lowest 50% of atoms held and Ru and Si outermost. In rev-vdW-DF2 it had the lowest surface energy of 8 endings of 5 low-index faces that aren't polar, each in its smallest cell, at chemical potentials midway between those of the film's equilibria with its two neighbouring solids. In rev-vdW-DF2's tests of this slab with Cl, CO and an adatom, a finer k-mesh than the energies' moved an energy of adsorption by up to 0.03 eV (1.5%), a wider cell (where the site was the same) by 0.02 eV (1.1%), and more held layers by 0.04 eV (2.2%), where the percentages are of those energies' mean size. The film is taken to be this form of the crystal, though it may grow in another, or be amorphous.", "method": "Plane-wave PAW DFT in our DFT code. rev-vdW-DF2 made the structures and vibrations, from starts that learned potentials proposed, and r²SCAN+rVV10, optB88-vdW and RPBE are single points on those structures. optB88-vdW is close kin to rev-vdW-DF2, so their agreement shows little, and RPBE has no dispersion, so it binds large fragments too weakly. A star marks what is adsorbed. Each fragment is alone in its cell on a clean face, where a film that grows is crowded and rough. Energies are electronic, with no zero-point energy unless they say so. The slab is Ru56Si56, with its lowest 56 atoms held, in a cell of 1.70 nm² by 25 Å, with a dipole correction. Its k-mesh is 2×2 shifted for structures and 3×3 for energies, which are extrapolated from a Gaussian smearing of 0.2 eV. Each energy had a search for lower electronic states. rev-vdW-DF2's also tested for a magnet, and the other methods have spin only where it found one. Wavenumbers are with the slab held still, so by the reduced mass the stretch of a bond to one of its atoms is too low, by up to about half where that atom is much the lighter. Reactants and products are each at their lowest found, and apart, from runs that aren't among those timed here. For a metal complex that any cycle doses, a whole silane, H2, O2, O3 and N2O, that is only among the forms in which it lands from the gas. Free molecules and solids were relaxed in rev-vdW-DF2 too, in cells and meshes of their own, and each method has one cutoff for them and the slab. Atoms count as bonded within 1.22 times the sum of their covalent radii plus 0.1 Å, and hollows of different stacking aren't told apart.", "search": "The learned potential PET-MAD began 18 scans and 40 guesses with the bonds half made, and refined the lowest, which it also tried at 24 other places. Another learned potential climbed from 32 copies of the lowest tops. DFT tried 3 of the lowest paths, and a lower one may exist. Moves between sites and conformers are taken to be faster than the step. One calculator jumped between all these structures, which is the likely cause of any warning on its trajectory's energy.", "known_errors": ["Against 15 barriers of small molecules on Ru, Rh, Ir and NiAl, derived from measurements (three are those of functionals that match molecular beams, one of them RPBE), the mean absolute error was 0.41 eV (46% of the mean size) in rev-vdW-DF2, 0.50 (55%) in r²SCAN+rVV10, 0.35 (39%) in optB88-vdW and 0.16 (18%) in RPBE. On average rev-vdW-DF2 put the 7 from the gas 0.56 eV (77%) too low, the 5 splittings on the surface 0.29 eV (31%) too low and the 3 recombinations 0.28 eV (22%) too high. In rev-vdW-DF2, 29 differences between them of over 0.2 eV (0.87 on average) were 58% off, and 86% had the right sign. So rev-vdW-DF2 missed our pass mark (0.2 eV and 25%, with differences under 50% off and 85% right in sign). RPBE met it. Trends between faces are barely tested. No measured case had a halogen, a precursor or a large ligand, or was on Mo or a silicide.", "In all 26 whole reactions that were checked against tabulated enthalpies (of metal halides, carbonyls and RuO₄), all four methods put the way from the gaseous precursor to the film too far uphill, by a mean 1.6 to 1.9 eV a molecule (47% to 57% of the mean size). Their spread doesn't show this error, and how it's shared among the steps is unknown.", "A random 162 steps were searched again on PET-MAD alone, about three times as hard and from another seed. In rev-vdW-DF2 its top was over 0.1 eV lower (about 14% of a typical barrier) in 24, and that much higher in 11. Only 10 of the lower ones were converged saddles that lead to the products, and those were at most 0.5 eV lower.", "As a test of the program alone, VASP made r²SCAN+rVV10 single points on the same structures for 1099 steps of smaller fragments without spin. Its barriers differed from our DFT code's by a mean 0.004 eV (0.6% of their mean size), and by at most 0.03."], "outcome": "The top is a saddle that was converged on DFT's forces, with a negative curvature along its mode. DFT relaxations from its two sides gave the structures before and after it. Those could stop at 0.05 eV/Å, so either may be a shelf and no true minimum.", "top_above_the_reactants_eV": {"rev-vdW-DF2": 0.16, "r²SCAN+rVV10": 0.23, "optB88-vdW": 0.16, "RPBE": 0.25, "range": "0.09 eV, 45% of their mean size (0.07 eV without RPBE)"}, "top_above_the_free_molecule_eV": {"rev-vdW-DF2": -0.68, "r²SCAN+rVV10": -0.92, "optB88-vdW": -0.81, "RPBE": 1.21, "range": "2.13 eV, 235% of their mean size (0.24 eV without RPBE)", "signs": "differ, but only by RPBE's"}, "reaction_energy_eV": {"rev-vdW-DF2": -2.18, "r²SCAN+rVV10": -2.22, "optB88-vdW": -2.11, "RPBE": -2.24, "range": "0.13 eV, 6% of their mean size (0.11 eV without RPBE)", "signs": "agree"}, "rates": {"about": "By transition-state theory, at kT/h over the highest in free energy of the top and the two sides, with no tunnelling, diffusion or count of equivalent paths. Where two fragments meet, a constant is per site, and is to be multiplied by both coverages. The adsorbate's atoms vibrate harmonically on a rigid slab, with imaginary modes and those under 50 cm⁻¹ raised to that, which understates the entropy of what is loosely bound.", "°C": [200, 300, 400], "forward": {"rev-vdW-DF2_zero_point_change_to_the_top_eV": -0.01, "rev-vdW-DF2_prefactor_over_the_top_at_300_°C_per_s": "9.3e+12", "log10_rate_constant_per_s": {"rev-vdW-DF2": [11.4, 11.7, 11.9], "r²SCAN+rVV10": [10.7, 11.1, 11.4], "optB88-vdW": [11.3, 11.7, 11.9], "RPBE": [10.4, 10.9, 11.2], "range": [1.0, 0.8, 0.7], "range_without_RPBE": [0.7, 0.6, 0.5]}}, "backward": {"rev-vdW-DF2_zero_point_change_to_the_top_eV": -0.05, "rev-vdW-DF2_prefactor_over_the_top_at_300_°C_per_s": "4.2e+12", "log10_rate_constant_per_s": {"rev-vdW-DF2": [-11.9, -7.6, -4.5], "r²SCAN+rVV10": [-13.0, -8.5, -5.3], "optB88-vdW": [-11.1, -6.9, -4.0], "RPBE": [-13.4, -8.8, -5.6], "range": [2.3, 1.9, 1.6], "range_without_RPBE": [1.9, 1.6, 1.3]}}, "from_the_gas": {"about": "Of an ideal gas that is trapped at every collision, and then either leaves or takes this step, on 15 sites a nm².", "collisions_per_site_and_s_at_10_Pa": [3800.0, 3400.0, 3200.0], "log10_chance_per_collision": {"rev-vdW-DF2": [0.0, -0.2, -0.7], "r²SCAN+rVV10": [0.0, 0.0, 0.0], "optB88-vdW": [0.0, 0.0, -0.1], "RPBE": [-18.7, -16.3, -14.6], "range": [18.7, 16.3, 14.6], "range_without_RPBE": [0.0, 0.2, 0.7]}}}, "in_rev-vdW-DF2": {"apart": {"RuH2(PF3)4*": "H to 1 Ru (×2)", "RuH2(PF3)3*": "Ru to 2 Ru and 1 Si; H to 1 Ru (×2)", "PF3*": "P to 1 Ru"}, "along_the_path": {"before": {"eV_against_the_top_on_the_structures_mesh": -0.16, "parting_Ru1–P11_Å": 2.31, "bonded": "H to 1 Ru (×2)"}, "top": {"eV_against_the_top_on_the_structures_mesh": 0.0, "parting_Ru1–P11_Å": 2.96, "bonded": "Ru to 2 Ru; H to 1 Ru (×2)"}, "after": {"eV_against_the_top_on_the_structures_mesh": -2.27, "parting_Ru1–P11_Å": 5.5, "bonded": "Ru to 2 Ru and 1 Si; P to 1 Ru; H to 1 Ru (×2)"}}, "at_the_top": {"bonds_to_the_slab_Å": {"Ru1–Ru(s)": [3.08, 3.08], "H18–Ru(s)": [1.75], "H19–Ru(s)": [1.75]}, "own_bonds_Å": {"Ru1–P3": 2.21, "F2–P3": 1.58, "P3–F4": 1.59, "P3–F5": 1.58, "Ru1–P7": 2.22, "F6–P7": 1.57, "P7–F8": 1.57, "P7–F9": 1.57, "Ru1–P11": 2.96, "F10–P11": 1.6, "P11–F12": 1.6, "P11–F13": 1.62, "Ru1–P15": 2.22, "F14–P15": 1.57, "P15–F16": 1.57, "P15–F17": 1.57, "Ru1–H18": 1.85, "Ru1–H19": 1.85}, "bader_charge_e": -0.3, "bader_charges_e": {"Ru1": 0.19, "F2": -0.81, "P3": 2.38, "F4": -0.79, "F5": -0.81, "F6": -0.79, "P7": 2.44, "F8": -0.78, "F9": -0.79, "F10": -0.8, "P11": 2.23, "F12": -0.8, "F13": -0.79, "F14": -0.79, "P15": 2.44, "F16": -0.78, "F17": -0.79}, "work_function_eV": {"clean": 5.13, "with_it": 5.09}, "d_band_centre_of_the_bonded_atoms_when_clean_eV": -1.32, "largest_move_of_a_slab_atom_Å": 0.1, "wavenumbers_cm-1": "63i 22 24 28 40 53 53 55 66 68 72 76 85 93 101 105 107 162 184 187 198 203 204 218 264 278 298 306 322 337 346 352 363 369 371 380 390 451 481 486 505 710 741 779 782 796 811 824 840 848 848 849 884 1025 1035 1433 1490", "structure_Å": "Ru1 0.00 0.00 2.64; F2 -0.84 3.24 2.91; P3 -1.25 1.74 3.19; F4 -1.36 1.89 4.76; F5 -2.80 1.83 2.91; F6 1.87 2.33 3.97; P7 1.57 0.79 4.00; F8 1.43 0.61 5.55; F9 3.06 0.28 3.84; F10 1.32 -3.94 2.82; P11 1.73 -2.40 2.80; F12 3.32 -2.49 2.83; F13 1.62 -2.26 4.41; F14 -2.80 -1.03 3.98; P15 -1.24 -1.24 4.00; F16 -1.03 -1.17 5.55; F17 -1.24 -2.81 3.83; H18 -1.14 -1.09 1.68; H19 1.41 0.71 1.68; Ru(s) 1.33 0.62 -0.07; Ru(s) -1.02 -1.05 -0.07"}}, "notes": ["RuH2(PF3)4* is taken as it lands from the gas, with no full bond from its Ru to the slab. A form with one may be much lower, and may be the one in which it lands on another face.", "Whatever has over nine atoms other than H is in a wider cell than the rest. Each energy is taken against its own cell's clean slab.", "In RPBE the reactant lies above the free molecule at this structure, so that method's rates here mean little."], "run_times": ["a search for a fragment's poses with the learned potential PET-MAD (131 atoms): 1,279 s on 16 vCPUs (Intel Xeon).", "a search for a step's saddles with the learned potential PET-MAD (131 atoms): 1,287 s on 16 vCPUs (AMD EPYC).", "rev-vdW-DF2 search for a saddle and its ends in our DFT code, with the learned potential PET-MAD choosing the steps, 2 runs (131 atoms): 2,096 to 7,280 s each on 16 vCPUs (Intel Xeon).", "rev-vdW-DF2 relaxation of a slab in our DFT code (112 atoms): 51 s on 16 vCPUs (AMD EPYC).", "rev-vdW-DF2 single point on a slab in our DFT code, with a search for lower electronic states, 3 runs (112 to 131 atoms): 32 to 1,239 s each on 16 vCPUs (AMD EPYC, Intel Xeon).", "r²SCAN+rVV10 single point on a slab in our DFT code, with a search for lower electronic states, 2 runs (112 to 131 atoms): 232 to 708 s each on 16 vCPUs (AMD EPYC, Intel Xeon).", "optB88-vdW single point on a slab in our DFT code, with a search for lower electronic states, 2 runs (112 to 131 atoms): 64 to 122 s each on 16 vCPUs (AMD EPYC, Intel Xeon).", "RPBE single point on a slab in our DFT code, with a search for lower electronic states, 2 runs (112 to 131 atoms): 51 to 102 s each on 16 vCPUs (AMD EPYC, Intel Xeon).", "searches for saddles and their ends with a learned potential, and not DFT (131 atoms): 30 s on one shared H100.", "rev-vdW-DF2 force constants of an adsorbate by finite differences in our DFT code, 4 runs (131 atoms): 907 to 3,039 s each on 16 vCPUs (AMD EPYC, Intel Xeon)."]}